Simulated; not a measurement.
{"formula": "Ca7Pd3", "space_group": "P6_3mc", "property": "relaxed structure and formation energy", "method": {"name": "r²SCAN", "program": "dft", "known_error": "On alloys and other crystals with few anions or none in our tests, it missed measured formation enthalpies by 0.05 eV per atom and volumes by 1.5% on average. Its competing phases and elements may have used any of our builds. Put on one zero, their energies agreed within 0.13 meV per atom in nine of ten, but about one magnetic run in fifty ended in another state."}, "notes": ["A learned potential took the relaxation's first steps, and DFT finished it. No distortion of lower symmetry was looked for, except any that an order of spins or orbitals brings, so the crystal may be unstable against one.", "The hull is built from a list of measured and predicted phases of these elements, in the same method. Most of those were relaxed by a learned potential and then loosely by DFT, which in a few left the potential's cell as it was.", "In our tests the cohesive energies of 22 transition metals missed by 0.4 eV per atom on average, and a compound carries its elements' errors in proportion.", "The states at the Fermi level are averaged over about 0.1 eV.", "A label such as Ca1 counts that element's sites, in the structure's order.", "The formation energy is relative to fcc Ca and fcc Pd (ferromagnetic in r²SCAN, unlike the real metal; the moments lower that metal by about 10 meV per Pd atom)."], "values": {"formation_energy_eV_per_atom": -0.483, "energy_above_hull_meV_per_atom": 19, "cohesive_energy_eV_per_atom": 3.17, "band_gap_eV": 0.0, "states_at_fermi_level_per_eV_per_atom": 0.61, "unenhanced_sommerfeld_coefficient_mJ_per_K2_per_mol_of_atoms": 1.43, "density_g_per_cm3": 3.37, "volume_Å3_per_atom": 29.54, "magnetic_order": "none", "dimensions_of_bonding": 3, "is_polar": true, "nearest_neighbours_Å": {"Ca–Pd": 2.89}, "neighbours": {"Ca1": "3 Pd at 2.89 Å and 3 Ca at 3.67 Å", "Ca2": "3 Pd (2 at 2.97 and 1 at 3.01 Å) and 11 Ca at 3.78 to 3.96 Å [1 more Pd at 3.92 Å]", "Ca3": "4 Pd (2 at 2.98 and 2 at 3.60 Å, the nearest two 96° apart) and 10 Ca at 3.58 to 3.88 Å", "Pd": "8 Ca (6 at 2.89 to 3.01 and 2 at 3.60 Å)"}, "lowest_mixture_of_other_formulas": [{"formula": "Ca5Pd2", "space_group": "C2/c", "share_of_atoms": 0.875, "formation_energy_eV_per_atom": -0.484, "structure_is_from": "the Materials Project"}, {"formula": "Ca3Pd2", "space_group": "R-3", "share_of_atoms": 0.125, "formation_energy_eV_per_atom": -0.621, "structure_is_from": "the Materials Project"}], "energy_above_that_mixture_meV_per_atom": 18}, "structure": {"cell": {"a": 10.201, "c": 6.556}, "sites": [["Ca", "2b", "1/3", "2/3", 0], ["Ca", "6c", 0.1256, 0.8744, 0.224], ["Ca", "6c", 0.4594, 0.5406, 0.5306], ["Pd", "6c", 0.1881, 0.8119, 0.7976]], "relaxed_in": "r²SCAN", "before_relaxation": {"source": "a calculated one from the Open Quantum Materials Database", "space_group": "P6_3mc", "cell": {"a": 10.218, "c": 6.526}, "sites": [["Ca", "2b", "1/3", "2/3", 0], ["Ca", "6c", 0.1253, 0.8747, 0.2187], ["Ca", "6c", 0.4593, 0.5407, 0.5219], ["Pd", "6c", 0.1884, 0.8116, 0.7918]]}}, "notes_on_the_results": {"notes": ["The crystal lies 19 meV per atom above another structure of this formula, one built by analogy with a form of Sr₇Pt₃, in space group Pnma. That structure has a formation energy of −0.503 eV per atom and 29.7 Å³ per atom, and is listed with 40 atoms in its primitive cell. On its own mesh of k-points, that structure's gap is zero in r²SCAN.", "The relaxed crystal is itself among the listed phases, one from OQMD.", "No lower state came from starting with parallel spins."]}, "run_times": {"relaxation_and_ground_state": ["The learned potential PET-MAD, first guess at the structure, which DFT may not use (20 atoms): 10 s on 4 vCPUs (Intel Xeon).", "r²SCAN single point, 2 runs (20 atoms): 43 s (96 k-points, light settings) and 81 s (36 k-points, spin-polarised) on 4 vCPUs (Intel Xeon).", "r²SCAN single point, 3 runs (20 atoms): from 16 s to 43 s (both of those: 96 k-points, spin-polarised, light settings) on 16 vCPUs, summing to 92 s.", "r²SCAN relaxation (20 atoms, 96 k-points, 3 steps): 24 s on 16 vCPUs (Intel Xeon).", "r²SCAN single point with band energies (20 atoms, 96 k-points, bands at 68 k-points): 65 s on 16 vCPUs (Intel Xeon).", "Together these used 57 vCPU-minutes."]}}